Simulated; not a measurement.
{"formula": "CrSbSe", "space_group": "P2_1/c", "property": "Mössbauer parameters", "of": {"nucleus": "121Sb"}, "method": {"name": "r²SCAN", "program": "dft", "known_error": "In our tests its isomer shifts missed 16 measured ones by 0.5 mm/s on average, and its quadrupole couplings missed 83 measured ones of various elements, three of them Sb's, by 10% in the median."}, "notes": ["The parameters are for atoms at rest. Velocities are for the γ ray of 37.13 keV. The coupling is eQVzz, for the ground level's tabulated quadrupole moment Q of −543 mb (Stone, IAEA, INDC(NDS)-0833, 2021).", "The hyperfine field rests on the calculated magnetic order, leaves out its orbital and dipolar parts, and isn't given as a value. At Sb in Pd₂MnSb it was 15% too large (Phys. Rev. C 13, OSTI 7362589).", "The isomer shift is against InSb, from the density at the nucleus by a straight line that is fitted to the measured shifts of 16 sites. In our tests that line put InSb itself at +0.47 mm/s, and not at zero. How well it ranks similar crystals hasn't been tested.", "Spin–orbit coupling is left out, which can move the gradients at and beside Sb. In our tests it moved some heavy elements' by next to nothing, and Bi's in Bi₂Se₃ by over half.", "The gradients are those of the magnetic state, whose order, uneven filling of the orbitals or slight distortion can give a site a gradient or an asymmetry that the structure's symmetry forbids.", "The remaining notes are on the crystal's structure and ground state.", "r²SCAN can choose the wrong magnetic order, or give one to a crystal that really has none."], "caution": "The crystal's structure or ground state is in some doubt; see the notes after the results.", "structure": {"cell": {"a": 6.656, "b": 6.432, "c": 6.551, "beta": 105.65}, "sites": [["Cr", "4e", 0.2275, 0.0107, 0.2389], ["Sb", "4e", 0.3577, 0.6263, 0.1513], ["Se", "4e", 0.1479, 0.1233, 0.8486]], "relaxed_in": "r²SCAN", "starting_structure": "a calculated one from the Alexandria database"}, "values": {"sites": {"Sb": {"isomer_shift_mm_per_s": -0.96, "quadrupole_coupling_mm_per_s": -23.63, "Vzz_1e21_V_per_m2": 53.9, "asymmetry": 0.15, "Vzz_axis": "towards a neighbouring Se", "contact_hyperfine_field_T": null}}}, "ground_state": {"method": "r²SCAN", "program": "dft", "energy_above_hull_meV_per_atom": 94, "magnetic_order": "antiferromagnetic"}, "notes_on_the_results": {"notes": ["At Sb the calculation gives a contact hyperfine field of size 15.0 T.", "By Löwdin's projections, Sb's valence shell holds 1.71 s and 3.36 p electrons, of which the p orbital along the axis of Vzz holds 0.76 electrons, and the two across it 1.30 each on average. These counts move charge from anions to cations, so they compare only between sites with like neighbours, and to about 0.03 electron. In our tests such counts followed large changes of a gradient, but not always those of about 10%. In a few test crystals an s electron was worth about −19 mm/s of shift, and a p electron +1.", "The remaining notes are on the crystal's structure and ground state.", "The ground state's band edges weren't searched for again with spin–orbit coupling, so its gap with that may be too wide.", "Without a U, the gap in r²SCAN of a compound with moments on an open d shell can be several times too narrow."]}, "run_times": {"this_property": ["r²SCAN single point with electric field gradients (24 atoms, 160 k-points, spin-polarised): 3.3 min on 16 vCPUs (Intel Xeon).", "r²SCAN single point (24 atoms, 160 k-points, spin-polarised): 3.4 min on 16 vCPUs (Intel Xeon).", "Together these used 1.8 vCPU-hours."]}}